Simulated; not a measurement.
{"formula": "Mg3Ni2Ga", "space_group": "Fd-3m", "property": "orbital make-up of the electronic states", "method": {"name": "r²SCAN, with Löwdin's projections of the states", "program": "our DFT code", "known_error": "In our tests on 61 crystals, our DFT code and VASP agreed within 0.05 eV on a centre and 1 point on a share nine times in ten, but another choice of orbitals often changes a share by 10 to 60% of itself, and typically moves a centre by 0.1 eV, or by 0.3 for an early metal's d and 0.7 for a metal's p."}, "notes": ["Our DFT code projects the states on free atoms' orbitals, made orthogonal by Löwdin's method, and our own script averages over energy, so counts and shares are approximate.", "A shell's centre is the mean energy of the middle 80% of its filled states, over all its element's atoms, and its marks are the means around their 10% and 90% points. Its count includes its share of the bonds, so a formally empty shell has one too.", "Energies are from the Fermi level, and states are counted down to −12 eV, or −17 for Ga 4s and Ga 4p. A shell may have gaps between its marks, so its centre is a mean and needn't be a level. Weight in a distant band can pull a mark far out, and the centre too.", "Densities of states are of both spins, and are converged to about 5%, except beside narrow peaks and in dips. Those at the Fermi level are averaged over about 0.1 eV, so beside a steep edge they take in its tail.", "The rest of the states lies in shells that aren't named, such as most elements' outer s, or in no orbital, as between the atoms. Most metals' empty p shells aren't projected on, so their neighbours' counts and shares take in part of that weight."], "structure": {"origin_choice": 2, "cell": {"a": 11.414}, "sites": [["Mg", "48f", 0.4293, 0.125, 0.125], ["Ni", "32e", 0.2057, 0.2057, 0.2057], ["Ga", "16c", 0, 0, 0]], "relaxed_in": "r²SCAN", "starting_structure": "a measured one from the Crystallography Open Database"}, "values": {"filled_shells": {"Ni 3d": {"electrons_per_atom": 9.0, "centre_eV": -1.74, "lower_mark_eV": -3.1, "upper_mark_eV": -0.8}, "Ga 4s": {"electrons_per_atom": 1.5, "centre_eV": -7.04, "lower_mark_eV": -9.2, "upper_mark_eV": -2.2}, "Ga 4p": {"electrons_per_atom": 3.1, "centre_eV": -3.54, "lower_mark_eV": -5.9, "upper_mark_eV": -0.8}}, "states_at_the_fermi_level_per_eV_per_atom": 0.42, "mean_states_per_eV_per_atom_in_ranges_from_the_fermi_level": {"−1.5 to 0 eV": 1.06, "−0.3 to 0 eV": 0.49, "0 to 0.3 eV": 0.37, "0 to 1.5 eV": 0.3}, "shares_at_the_fermi_level_percent": {"Ni 3d": 46, "Ga 4p": 17, "Ga 4s": 3, "the rest": 35}, "states_at_the_fermi_level_per_eV_per_atom_of_its_element": {"Ni 3d": 0.57, "Ga 4s": 0.071, "Ga 4p": 0.42}}, "ground_state": {"method": "r²SCAN", "program": "our DFT code", "energy_above_hull_meV_per_atom": 0, "magnetic_order": "none"}, "notes_on_the_results": {"notes": ["Within 1.5 eV of the Fermi level the density of states, per eV and atom and averaged over about 0.1 eV, is highest (2.43) at −1.25 eV. It stays above half of that from −1.88 to −1.02 eV, which reaches beyond those 1.5 eV. Within 1.5 eV of the Fermi level it is lowest (0.19) at +1.00 eV."]}, "run_times": {"this_property": ["Our DFT code, r²SCAN single point with density of states (24 atoms, 6×6×6 k-mesh, 10×10×10 k-mesh for the density of states): 28 s on 16 vCPUs (AMD EPYC)."]}}